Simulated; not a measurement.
{"formula": "C12H11N3O7", "space_group": "P-1", "property": "band gap", "method": {"name": "HSE06, without phonons or spin–orbit coupling, but for the values that name the coupling", "program": "dft", "known_error": ""}, "notes": ["HSE06's band edges were sought on its k-mesh, at points where the ground state's bands lie at or near their edges, and where its own levels pointed to a narrower gap. So a place that symmetry doesn't fix is usually taken from those bands, and is only rough.", "Coordinates of k are in the reciprocal axes of the conventional cell."], "structure": {"cell": {"a": 6.632, "b": 7.438, "c": 14.139, "alpha": 88.52, "beta": 92.47, "gamma": 64.52}, "sites": [["C", "2i", 0.0348, 0.2505, 0.4985], ["C", "2i", 0.0998, 0.1554, 0.1165], ["C", "2i", 0.1355, 0.9991, 0.1844], ["C", "2i", 0.1738, 0.1192, 0.0259], ["C", "2i", 0.1939, 0.2523, 0.4396], ["C", "2i", 0.2463, 0.2648, 0.6335], ["C", "2i", 0.255, 0.802, 0.1557], ["C", "2i", 0.2939, 0.9238, 0.0024], ["C", "2i", 0.3352, 0.7643, 0.0669], ["C", "2i", 0.3855, 0.2618, 0.4794], ["C", "2i", 0.4107, 0.2661, 0.5781], ["C", "2i", 0.482, 0.7224, 0.6726], ["H", "2i", 0.069, 0.9045, 0.305], ["H", "2i", 0.1199, 0.7534, 0.526], ["H", "2i", 0.1409, 0.242, 0.9755], ["H", "2i", 0.1635, 0.248, 0.3642], ["H", "2i", 0.2491, 0.2732, 0.7097], ["H", "2i", 0.2795, 0.6797, 0.205], ["H", "2i", 0.3376, 0.7086, 0.6989], ["H", "2i", 0.4273, 0.6127, 0.047], ["H", "2i", 0.3632, 0.4069, 0.3047], ["H", "2i", 0.4858, 0.8584, 0.6976], ["H", "2i", 0.4414, 0.7264, 0.3903], ["O", "2i", -0.0153, 0.4109, 0.2197], ["O", "2i", 0.0532, 0.0374, 0.2677], ["O", "2i", 0.1406, 0.5216, 0.9273], ["O", "2i", 0.1048, 0.7289, 0.3531], ["O", "2i", 0.3325, 0.029, 0.8527], ["O", "2i", 0.4506, 0.7334, 0.5707], ["O", "2i", 0.4764, 0.7108, 0.887], ["N", "2i", 0.0274, 0.6379, 0.8619], ["N", "2i", 0.0605, 0.2586, 0.5932], ["N", "2i", 0.3724, 0.8858, 0.908]], "relaxed_in": "r²SCAN+rVV10", "starting_structure": "a measured one from the Crystallography Open Database"}, "values": {"band_gap_eV": 3.08, "gap_type": "indirect, but nearly direct", "valence_top_at": "zone-boundary point k = (0.5, 0.5, −0.5)", "conduction_bottom_at": "zone-boundary point k = (0.5, 0, −0.5)", "least_direct_gap_eV": 3.11, "least_direct_gap_at": "near k = (0.55, 0.38, −0.37)", "band_gap_with_spin_orbit_eV": 3.08}, "ground_state": {"method": "r²SCAN+rVV10", "program": "dft", "energy_above_hull_meV_per_atom": 479, "band_gap_eV": 2.14, "magnetic_order": "none"}, "notes_on_the_results": {"notes": ["Spin–orbit coupling doesn't change the gap in r²SCAN on this structure, and so is taken not to change HSE06's.", "The remaining notes are on the crystal's structure and ground state.", "Its volume ends 6% smaller than in the measured structure from which it began. The calculation leaves out thermal and zero-point expansion."]}, "run_times": {"this_property": ["HSE06 single point with band energies (66 atoms, 18 k-points, bands at 7 k-points): 67 s on 32 vCPUs (Intel Xeon).", "r²SCAN single point, 2 runs (66 atoms): 8 s (18 k-points) and 37 s (80 k-points) on 16 vCPUs (Intel Xeon).", "r²SCAN single point with band energies, 2 runs (66 atoms, 18 k-points): 36 s (bands at 59 k-points) and 46 s (bands at 79 k-points) on 16 vCPUs (Intel Xeon).", "r²SCAN+SOC single point with band energies (66 atoms, 18 k-points, with a search for the band edges over many further k-points): 36 s on 16 vCPUs (Intel Xeon).", "Together these used 79 vCPU-minutes.", "Of these, the runs added for a study of the band edges with spin–orbit coupling (methods run: r²SCAN, r²SCAN+SOC) used 43 vCPU-minutes.", "A calculation may also rest on runs that weren't added for it."]}}